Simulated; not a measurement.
{"formula": "MgRh5Zn6", "space_group": "Immm", "property": "plasma frequency and Fermi velocity", "method": {"name": "r²SCAN", "program": "The DFT code and BoltzTraP2 26.3.1", "known_error": "In our tests on 28 metals, its plasma frequencies missed the measured ones by 13% in the median and were mostly too high, most of all in the magnets Fe and FeSn, at 1.7 and 2.6 times the measured."}, "notes": ["BoltzTraP2 interpolated the bands from 1455 irreducible k-points. The sums over the Fermi surface are at 300 K, without spin–orbit coupling. The plasma frequency is Drude's, unscreened. All electrons are taken to have one mean free path λ, which isn't calculated. Correlations that make electrons heavier are left out."], "values": {"plasma_frequency_eV": 4.46, "rms_fermi_velocity_1e5_m_per_s": 5.94, "resistivity_times_mean_free_path_1e-16_ohm_m2": 16.4, "lowest_plasma_frequency_eV": 4.13, "highest_plasma_frequency_eV": 4.98, "resistivity_times_mean_free_path_along_best_axis_1e-16_ohm_m2": 14.7, "resistivity_times_mean_free_path_along_worst_axis_1e-16_ohm_m2": 18.0}, "structure": {"cell": {"a": 4.238, "b": 6.079, "c": 12.7}, "sites": [["Mg", "2a", 0, 0, 0], ["Rh", "2d", 0.5, 0, 0.5], ["Rh", "4i", 0, 0, 0.3322], ["Rh", "4j", 0.5, 0, 0.1535], ["Zn", "4h", 0, 0.2283, 0.5], ["Zn", "8l", 0, 0.2611, 0.1742]], "relaxed_in": "r²SCAN", "starting_structure": "a calculated one from the Alexandria database"}, "ground_state": {"method": "r²SCAN", "program": "dft", "energy_above_hull_meV_per_atom": 0, "magnetic_order": "none"}, "notes_on_the_results": {"notes": ["The plasma frequency is 4.98 eV along a, 4.22 along c and 4.13 along b, with a root mean square of 4.46. On their own k-mesh, these sums have 0.29 states per eV and atom at the Fermi level.", "The resistivity times λ is 14.7 × 10⁻¹⁶ Ω m² along a, 17.0 along c and 18.0 along b, with a harmonic mean of 16.4."]}, "run_times": {"this_property": ["r²SCAN single point with band energies, 8 runs (12 atoms, 243 k-points): from 11 s (bands at 93 k-points) to 21 s (bands at 727 k-points) on 16 vCPUs (AMD EPYC), summing to 2.4 min.", "BoltzTraP2, band interpolation and Boltzmann transport, 4 runs (12 atoms, 6 bands): from 7 s (210 irreducible k-points) to 14 s (1,455 irreducible k-points) on 4 vCPUs (AMD EPYC), summing to 37 s.", "Together these used 40 vCPU-minutes."]}}